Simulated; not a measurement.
{"formula": "KScCr2O8", "space_group": "P-3m1", "property": "band gap", "method": {"name": "HSE06, without phonons or spin–orbit coupling, but for the values that name the coupling", "program": "dft", "known_error": "We have no test on chromates, and in our tests on 35 oxides of other early transition metals with wide gaps, HSE06 lay 1.0 eV above the measured edge of absorption on average."}, "notes": ["The chromate ion also absorbs light below this gap, by an excitation within the ion, so the gap is no edge of absorption."], "structure": {"cell": {"a": 5.55, "c": 7.266}, "sites": [["K", "1a", 0, 0, 0], ["Sc", "1b", 0, 0, 0.5], ["Cr", "2d", "1/3", "2/3", 0.2501], ["O", "2d", "1/3", "2/3", 0.0308], ["O", "6i", 0.1708, 0.8292, 0.324]], "relaxed_in": "r²SCAN", "starting_structure": "a calculated one from the Alexandria database"}, "values": {"band_gap_eV": 3.7, "gap_type": "direct", "valence_top_at": "Γ", "conduction_bottom_at": "Γ", "least_direct_gap_eV": 3.7, "band_gap_with_spin_orbit_eV": 3.69}, "ground_state": {"method": "r²SCAN", "program": "dft", "energy_above_hull_meV_per_atom": 0, "band_gap_eV": 2.64, "magnetic_order": "none"}, "notes_on_the_results": {"notes": ["The gap with spin–orbit coupling is HSE06's, less the 0.01 eV that the coupling takes from the gap in r²SCAN on this structure."]}, "run_times": {"this_property": ["HSE06 single point with band energies (12 atoms, 4×4×4 k-mesh, bands at 2 k-points): 30 s on 16 vCPUs (Intel Xeon).", "r²SCAN+SOC single point with band energies (12 atoms, 4×4×4 k-mesh, with a search for the band edges over many further k-points): 9 s on 16 vCPUs (Intel Xeon).", "Together these used 10 vCPU-minutes.", "Of these, the runs added for a study of the band edges with spin–orbit coupling (methods run: r²SCAN+SOC) used 2.4 vCPU-minutes.", "A calculation may also rest on runs that weren't added for it."]}}